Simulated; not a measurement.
{"formula": "CoCr3(PO4)4", "space_group": "Pm", "property": "magnetic ordering temperature, exchange couplings and magnons", "method": {"name": "r²SCAN+U (U = 2.3 eV on Co and 1 eV on Cr) fit to collinear orders' energies, with a classical Monte Carlo", "program": "The DFT code and UppASD 6.0.2", "known_error": "On oxides and fluorides with a U it was mostly too low, and came within a quarter of the measured ordering temperature for 7 of 9 in our first test but only 1 of 11 in a second, where it gave 0.1 to 2 times the measured one, and it was far too high for a ferromagnetic iodide."}, "notes": ["These values belong to the calculated collinear order, which may well not be the real one, and another order would have others.", "The couplings are from the energies of collinear orders, with the relaxed crystal held. 22 runs were made, in cells of up to 48 atoms. The k-meshes have 45 to 72 points.", "The model leaves out anisotropy, which can hold a collinear order against a small gain.", "The Curie–Weiss temperature is much rougher than an ordering temperature, and can have the wrong sign where couplings compete.", "A coupling's neighbours are the number of such pairs that an atom of its first site has, on average.", "With a U the couplings and magnons may still be too strong. Classical spins order too low, which can hide that in the temperature.", "An element's sites are numbered as they come in the structure.", "The remaining notes are on the crystal's structure and ground state.", "In our tests on oxides, the gap in r²SCAN with a U missed measured ones by 0.5 eV on average, and was about as often too wide as too narrow.", "r²SCAN+U can choose the wrong magnetic order, or give one to a crystal that really has none."], "caution": "Some of these results are doubtful; see the notes after them.", "structure": {"cell": {"a": 4.719, "b": 5.658, "c": 9.702, "beta": 90.85}, "sites": [["Co", "1a", -0.0061, 0, 0.0096], ["Cr", "1a", 0.3906, 0, 0.5087], ["Cr", "1b", 0.4971, 0.5, 0.0473], ["Cr", "1b", 0.8923, 0.5, 0.5474], ["P", "1a", 0.5558, 0, 0.1893], ["P", "1a", 0.8364, 0, 0.6895], ["P", "1b", 0.0633, 0.5, 0.867], ["P", "1b", 0.3252, 0.5, 0.3648], ["O", "1a", 0.1508, 0, 0.6661], ["O", "1a", 0.2367, 0, 0.1616], ["O", "1a", 0.614, 0, 0.3426], ["O", "1a", 0.7806, 0, 0.8433], ["O", "1b", 0.1216, 0.5, 0.7139], ["O", "1b", 0.2583, 0.5, 0.2126], ["O", "1b", 0.6413, 0.5, 0.3902], ["O", "1b", 0.7482, 0.5, 0.8918], ["O", "2c", 0.2208, 0.2907, 0.9418], ["O", "2c", 0.1739, 0.2899, 0.4426], ["O", "2c", 0.7025, 0.2123, 0.1157], ["O", "2c", 0.6794, 0.2098, 0.6137]], "relaxed_in": "r²SCAN+U (U = 2.3 eV on Co and 1 eV on Cr)", "starting_structure": "a calculated one from the Materials Project"}, "values": {"curie_temperature_K": null, "mean_field_temperature_K": null, "curie_weiss_temperature_K": -108, "model_keeps_the_order": false, "magnon_bandwidth_meV": null, "mean_spins_with_what_they_induce_μB": {"Co": 4.0, "Cr1": 3.0, "Cr2": 3.0, "Cr3": 3.0}, "chief_couplings": [{"pair": "Co–Cr2", "distance_Å": 3.7, "neighbours": 4, "spins": "opposed", "J_meV": -9.7}, {"pair": "Cr1–Cr3", "distance_Å": 3.7, "neighbours": 2, "spins": "parallel", "J_meV": 0.28}, {"pair": "Co–Co", "distance_Å": 4.72, "neighbours": 2, "spins": "parallel", "J_meV": -1.9}, {"pair": "Cr3–Cr3", "distance_Å": 4.72, "neighbours": 2, "spins": "parallel", "J_meV": 0.6}, {"pair": "Cr2–Cr3", "distance_Å": 5.22, "neighbours": 1, "spins": "parallel", "J_meV": 0.38}, {"pair": "Cr2–Cr3", "distance_Å": 5.59, "neighbours": 1, "spins": "parallel", "J_meV": 0.7}, {"pair": "Co–Cr1", "distance_Å": 5.23, "neighbours": 1, "spins": "opposed", "J_meV": -3.1}, {"pair": "Co–Cr1", "distance_Å": 5.6, "neighbours": 1, "spins": "opposed", "J_meV": -3.1}, {"pair": "Co–Cr3", "distance_Å": 5.32, "neighbours": 2, "spins": "opposed", "J_meV": -1.8}, {"pair": "Cr1–Cr2", "distance_Å": 5.33, "neighbours": 2, "spins": "parallel", "J_meV": -0.41}]}, "ground_state": {"method": "r²SCAN+U", "program": "dft", "energy_above_hull_meV_per_atom": 34, "magnetic_order": "ferrimagnetic", "kind_of_order_is_decided_in_this_method": false}, "notes_on_the_results": {"notes": ["They are fitted to E = −Σ J e·e over pairs of unit vectors, so a positive J favours parallel spins. There are 16 couplings, out to 5.6 Å, which take in those of longer bonds. Of the couplings, 5 are too small to tell from none, and taken as none. The fit misses the energies by 0.11 meV per spin, where those energies span 25 meV per spin.", "All of one atom's couplings add up to: Co +44.8, Cr1 +5.88, Cr2 +39.2, Cr3 +6.39 meV. In such a sum each counts as positive where it favours this order. In the model, parallel spins lie 24 meV per spin above this order, with the structure held.", "Cooled in UppASD, the model ends in another collinear order, 0.41 meV per spin below this order. That gain is 3.3% of the cooled state's energy. In that state the Cr1–Cr2 pairs at 5.33 Å that are parallel in this order have a mean cosine of −1.00.", "In a classical Monte Carlo (UppASD) the cooled state orders at 73 K, against 147 K in mean field. Since that state isn't the collinear order that was calculated, neither of its temperatures is given as a value. In a ferrimagnet the Curie–Weiss temperature describes only the susceptibility far above the transition, and says little about the transition itself.", "With the same couplings, quantum spins that all had one S would have mean-field and Curie–Weiss temperatures (S + 1)/S times as large as these classical ones. But the model's moments differ in size, and if the real spins do too, no such factor holds."]}, "run_times": {"this_property": ["r²SCAN+U single point, 22 runs (spin-polarised): from 23 s to 73 s (both of those: 24 atoms, 72 k-points) on 16 vCPUs (AMD EPYC), summing to 17 min.", "UppASD, classical Heisenberg Monte Carlo temperature scan with the model's ground state (4 spins and 16 couplings per cell, supercells of some thousands of spins): 25 s on 16 vCPUs (Intel Xeon).", "Together these used 4.7 vCPU-hours."]}}